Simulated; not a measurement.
{"formula": "Yb2AlSi2", "space_group": "P4/mbm", "property": "Raman spectrum", "method": {"name": "harmonic modes at Γ, from force constants by perturbation theory in r²SCAN", "program": "The DFT code, with our own scripts for the modes and their symmetries", "known_error": "In our tests on 8 metals, half of 23 measured Raman lines were met within 2.1%, but three were 13 to 15% off."}, "notes": ["Only a few kinds of bond are examined in naming a mode's motion, so it may also stretch others.", "The lines' areas aren't calculated.", "The k-points can move a metal's low modes far: in our tests a denser mesh raised one by half in one metal, and made a large imaginary one real in another.", "The values leave out spin–orbit coupling.", "The remaining notes are on the crystal's structure and ground state.", "r²SCAN binds trivalent Yb too weakly, by about 0.6 eV for each Yb atom beyond its usual error, and divalent YbCl₂ by 0.4, in our tests against measurement. It also puts Yb's filled 4f levels too high, which narrows the gap of a compound of divalent Yb or closes it."], "caution": "Some of these results are doubtful; see the notes after them.", "values": {"lines_allowed_by_symmetry": 8, "strongest_line_cm-1": null, "strongest_line_percent_of_area": null, "strongest_line_efficiency_1e-9_per_cm_per_sr": null, "total_efficiency_1e-9_per_cm_per_sr": null, "lines": [{"frequency_cm-1": 64, "symmetry": "B1g", "kinetic_energy_and_motion": "Yb 100%"}, {"frequency_cm-1": 103, "symmetry": "Eg", "kinetic_energy_and_motion": "Yb 98%"}, {"frequency_cm-1": 112, "symmetry": "A1g", "kinetic_energy_and_motion": "Yb 99%"}, {"frequency_cm-1": 131, "symmetry": "B2g", "kinetic_energy_and_motion": "Yb 100%"}, {"frequency_cm-1": 259, "symmetry": "Eg", "kinetic_energy_and_motion": "Si 98%; turns Si₂ groups"}, {"frequency_cm-1": 264, "symmetry": "B1g", "kinetic_energy_and_motion": "Si 100%; turns Si₂ groups"}, {"frequency_cm-1": 393, "symmetry": "A1g", "kinetic_energy_and_motion": "Si 99%; stretches Si–Si"}, {"frequency_cm-1": 404, "symmetry": "B2g", "kinetic_energy_and_motion": "Si 100%; stretches Si–Si"}], "optical_modes_by_where_symmetry_allows_them": {"Raman": "2A1g + 2B1g + 2B2g + 2Eg", "infrared": "2A2u + 5Eu", "neither Raman nor infrared": "A1u + 2A2g + 2B1u"}}, "structure": {"cell": {"a": 6.786, "c": 4.332}, "sites": [["Yb", "4g", 0.1756, 0.6756, 0], ["Al", "2b", 0, 0, 0.5], ["Si", "4h", 0.3766, 0.8766, 0.5]], "relaxed_in": "r²SCAN", "starting_structure": "a measured one from the Crystallography Open Database"}, "ground_state": {"method": "r²SCAN", "program": "dft", "energy_above_hull_meV_per_atom": 0, "magnetic_order": "none"}, "notes_on_the_results": {"notes": ["In r²SCAN the crystal has no gap, so any laser would be in resonance.", "A separate calculation of its harmonic spectrum, by frozen waves, found no imaginary mode at its own wavevectors.", "The remaining notes are on the crystal's structure and ground state.", "Learned potentials relaxed some other structures of this formula and put them higher, and DFT didn't calculate them, so one may still be lower.", "Spin–orbit coupling takes the ground state's density of states at the Fermi level from 0.92 to 2.98 per eV per atom. So large a change may come from a sharp peak, and is then unreliable."]}, "run_times": {"this_property": ["r²SCAN DFPT Γ-point phonons with their ground state (10 atoms, 432 k-points): 12 min on 16 vCPUs (Intel Xeon)."]}}